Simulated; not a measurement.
{"formula": "TiS2", "space_group": "R-3m", "property": "point defect", "of": {"defect": "interstitial S"}, "method": {"name": "r²SCAN+rVV10 supercell at one k-point, searched from several starting structures in PBEsol, corrected for its size, and set against HSE06's band edges", "program": "VASP 6.6.1, with our DFT code for the band edges and the permittivity, and pydefect 0.10.1 for the correction", "known_error": "This sort of defect wasn't checked systematically, but donors' levels deeper than 0.1 eV were 0.4 eV from measured ones on average, and anion vacancies' 0.6 eV; formation energies were 0.5 eV off for Schottky and Frenkel pairs, nearly all in halides, and a like calculation of neutral oxygen vacancies was 0.8 eV off."}, "notes": ["Charges from +2 to −2 were calculated, in a supercell of 48 atoms whose images lie 10.1 Å apart. There, at one mean-value k-point, away from Γ, VASP relaxed twelve defect structures with PBEsol, and then, with r²SCAN+rVV10, the best at each charge that the defect held. A relaxation stops, often at its first step in the second functional, once it is predicted to gain under 4 meV more in the first or 8 meV in the second, and that gain is counted. One that runs out of steps may have up to 50 meV left. The size correction (after Kumagai and Oba) uses a static permittivity of 6 to 130 by axis.", "Only the nearest neighbours are listed, so longer bonds may be left out."], "caution": "The crystal's structure or ground state is in some doubt; see the notes after the results.", "structure": {"cell": {"a": 3.41, "c": 18.91}, "sites": [["Ti", "3a", 0, 0, 0], ["S", "6c", 0, 0, 0.4076]], "relaxed_in": "r²SCAN+rVV10", "starting_structure": "a calculated one from the Materials Project"}, "values": {"host_band_gap_eV": 0.66, "stable_charges": [2, 0], "transition_levels": [{"charges": "+2/0", "above_valence_band_eV": 0.38, "below_conduction_band_eV": 0.28}], "formation_energy_with_fermi_level_at_valence_band_top_eV": {"+2": 0.67, "0": 1.42}, "formation_energy_with_fermi_level_in_mid_gap_eV": 1.33, "growth_for_these_energies": {"favours_the_defect": "most", "chemical_potentials_from_elements_at_0_K_eV": {"S": -0.18}, "in_equilibrium_with": ["solid TiS₃ from the Materials Project"]}, "opposite_growth": {"chemical_potentials_from_elements_at_0_K_eV": {"S": -0.2}, "in_equilibrium_with": ["solid Ti₁₃S₂₄ from the Materials Project"], "adds_to_formation_energy_eV": 0.02}}, "ground_state": {"method": "r²SCAN+rVV10", "program": "our DFT code", "energy_above_hull_meV_per_atom": 27, "magnetic_order": "none"}, "notes_on_the_results": {"notes": ["Aligned by the mean electrostatic potential, HSE06's valence-band top lies 0.19 eV below r²SCAN+rVV10's, and its conduction-band bottom 0.31 eV above r²SCAN+rVV10's, whose gap is 0.16 eV with the supercell's settings. Unless it is said below, a deep level stays put while those edges move, so its depth changes by that edge's shift.", "The level (+2/0) takes more than one electron at once (negative U), and there the charge +1 lies 0.26 eV higher by a hydrogen-like estimate.", "At a charge of 0, it has 1 S at 2.02 Å, and one S atom has moved 1.2 Å away from it. At a charge of +2, it has 2 S at 2.07 Å.", "From its element at 0 K, whatever else that would form, it costs 0.18 eV less.", "The remaining notes are on the crystal's structure and ground state.", "The crystal's relaxation moved far from the starting structure.", "The crystal lies 27 meV per atom above another structure of this formula, one from the Materials Project in space group P-3m1.", "In r²SCAN+rVV10, a gap as narrow as this crystal's is often half the real one, or less."]}, "run_times": {"this_property": ["Our DFT code, r²SCAN single point, 2 runs (3 atoms): 5 s (196 k-points) and 6 s (722 k-points) on 4 vCPUs (AMD EPYC).", "Our DFT code, r²SCAN single point with band energies, 3 runs (3 atoms, 432 k-points): from 5 s (bands at 8 k-points) to 7 s (bands at 214 k-points) on 4 vCPUs (AMD EPYC), summing to 17 s.", "Our DFT code, HSE06 single point with band energies (3 atoms, 256 k-points, bands at 1 k-point): 15 s on 16 vCPUs (AMD EPYC).", "Our DFT code, HSE06 single point (3 atoms, 256 k-points): 9 s on 16 vCPUs (AMD EPYC).", "Our DFT code, r²SCAN DFPT Γ-point phonons, permittivity and Born charges with their ground state (3 atoms, 722 k-points, 3,136-point k-mesh for the density and further k-points of its own for the field's response): 26 s on 16 vCPUs (AMD EPYC).", "pydefect, finite-size charge corrections, 10 runs: 3 to 4 s each on 4 vCPUs (AMD EPYC), summing to 33 s.", "Its runs, timed or not, include those on the perfect crystal, and any on an element, but not those behind its hull of competing phases."]}}